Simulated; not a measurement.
{"formula": "Fe2Pd8Si", "space_group": "C2/m", "property": "relaxed structure and formation energy", "method": {"name": "r²SCAN", "program": "dft", "known_error": "On magnetic metals in our tests, it missed measured formation enthalpies by 0.08 eV per atom and volumes by 2% on average. Its competing phases and elements may have used any of our builds. Put on one zero, their energies agreed within 0.13 meV per atom in nine of ten, but about one magnetic run in fifty ended in another state."}, "notes": ["A learned potential took the relaxation's first steps, and DFT finished it. No distortion of lower symmetry was looked for, except any that an order of spins or orbitals brings, so the crystal may be unstable against one.", "The hull is built from a list of measured and predicted phases of these elements, in the same method. Most of those were relaxed by a learned potential and then loosely by DFT, which in a few left the potential's cell as it was.", "In our tests the cohesive energies of 22 transition metals missed by 0.4 eV per atom on average, and a compound carries its elements' errors in proportion.", "The states at the Fermi level are averaged over about 0.1 eV.", "A label such as Pd1 counts that element's sites, in the structure's order.", "Our list of phases has no other structure of this formula, so none was compared.", "r²SCAN puts the magnetic metals Cr, Fe and Co too low in energy beside many of their compounds, so one that has been made can seem unstable, most of all where that element is among its competing phases. In our tests, the formation energies of CoSb, Co₂P, Zr₂Co, HfCo₂, FeGe, FeSi and Cr₃Si lay about 0.1 to 0.2 eV per atom above measured ones, but those of Pt's alloys with Cr or Fe (CrPt₃, FePt, FePt₃ and Fe₃Pt) lay about as far below.", "r²SCAN can give a metal moments that are too large, or that the real one lacks, and can choose the wrong order."], "structure": {"cell": {"a": 13.754, "b": 4.109, "c": 5.743, "beta": 102.28}, "sites": [["Fe", "4i", 0.2851, 0, 0.3386], ["Pd", "4i", 0.095, 0, 0.4465], ["Pd", "4i", 0.1667, 0, 0.9267], ["Pd", "4i", 0.3362, 0, 0.7753], ["Pd", "4i", 0.4653, 0, 0.235], ["Si", "2a", 0, 0, 0]], "relaxed_in": "r²SCAN", "before_relaxation": {"source": "a calculated one from the Alexandria database", "space_group": "C2/m", "cell": {"a": 13.873, "b": 4.126, "c": 5.79, "beta": 102.11}, "sites": [["Fe", "4i", 0.2839, 0, 0.3413], ["Pd", "4i", 0.0951, 0, 0.4463], ["Pd", "4i", 0.1677, 0, 0.9242], ["Pd", "4i", 0.3382, 0, 0.7795], ["Pd", "4i", 0.4648, 0, 0.2374], ["Si", "2a", 0, 0, 0]]}}, "values": {"formation_energy_eV_per_atom": -0.247, "energy_above_hull_meV_per_atom": 76, "cohesive_energy_eV_per_atom": 4.5, "band_gap_eV": 0.0, "states_at_fermi_level_per_eV_per_atom": 0.54, "unenhanced_sommerfeld_coefficient_mJ_per_K2_per_mol_of_atoms": 1.28, "density_g_per_cm3": 10.38, "volume_Å3_per_atom": 14.41, "magnetic_order": "ferromagnetic", "kind_of_order_is_decided_in_this_method": true, "net_moment_μB_per_formula_unit": 8.22, "dimensions_of_bonding": 3, "is_polar": false, "nearest_neighbours_Å": {"Pd–Si": 2.42, "Fe–Pd": 2.46}, "neighbours": {"Fe": "10 Pd at 2.46 to 2.81 Å and 2 Fe at 3.06 Å", "Pd1": "1 Si at 2.62 Å, 8 Pd at 2.69 to 2.98 Å and 3 Fe (2 at 2.76 and 1 at 2.81 Å)", "Pd2": "1 Si at 2.42 Å, 3 Fe (1 at 2.57 and 2 at 2.72 Å) and 8 Pd at 2.66 to 3.06 Å", "Pd3": "3 Fe (1 at 2.46 and 2 at 2.64 Å) and 7 Pd at 2.66 to 2.85 Å", "Pd4": "2 Si at 2.56 Å, 1 Fe at 2.67 Å and 10 Pd at 2.74 to 3.05 Å", "Si": "8 Pd (2 at 2.42, 4 at 2.56 and 2 at 2.62 Å) [cube]"}, "shortest_distances_of_other_pairs_Å": {"Fe–Si": 3.99}, "lowest_mixture_of_other_formulas": [{"formula": "FePd2", "space_group": "I4/mmm", "share_of_atoms": 0.364, "formation_energy_eV_per_atom": -0.161, "structure_is_from": "Alexandria"}, {"formula": "Pd3Si", "space_group": "Pnma", "share_of_atoms": 0.364, "formation_energy_eV_per_atom": -0.608, "structure_is_from": "the Materials Project"}, {"formula": "Fe2Pd7", "space_group": "Fmmm", "share_of_atoms": 0.273, "formation_energy_eV_per_atom": -0.157, "structure_is_by_analogy": true}], "energy_above_that_mixture_meV_per_atom": 76}, "notes_on_the_results": {"notes": ["The formation energy is relative to ferromagnetic bcc Fe, fcc Pd (ferromagnetic in r²SCAN, unlike the real metal; the moments lower that metal by about 10 meV per Pd atom) and diamond Si."]}, "run_times": {"relaxation_and_ground_state": ["The learned potential PET-OMat, first guess at the structure, which DFT may not use (11 atoms): 9 s on 4 vCPUs (AMD EPYC).", "r²SCAN single point, 2 runs (11 atoms): 26 s (72 k-points, spin-polarised) and 28 s (315 k-points, light settings) on 4 vCPUs (Intel Xeon).", "r²SCAN single point, 23 runs (spin-polarised): from 9 s (11 atoms, 336 k-points, light settings) to 3.8 min (44 atoms, 160 k-points) on 16 vCPUs, summing to 15 min.", "r²SCAN relaxation, 2 runs (spin-polarised): 15 s (11 atoms, 270 k-points, 5 steps) and 1.7 min (22 atoms, 144 k-points, 6 steps) on 16 vCPUs.", "r²SCAN single point with band energies (11 atoms, 640 k-points, bands at 404 k-points, spin-polarised): 1.7 min on 16 vCPUs (Intel Xeon).", "Together these used 5.1 vCPU-hours."]}}